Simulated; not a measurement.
{"material": "amorphous Nb₂O₅ on Si", "family": "amorphous insulators on silicon, germanium and other cubic channels", "design": {"channel": "Si", "host": "Nb", "guest": null, "share": 0.3, "nitrogen": 0}, "what": "one periodic stack of amorphous Nb₂O₅ and Si(001), with two interfaces", "formula": "Nb32O96Si88", "method": "A stack is periodic, with two abrupt interfaces on Si(001), and has no native oxide, interlayer, hydrogen or fixed charge. The insulator has just enough extra anions to take the electrons of the faces' cut bonds. The insulator was melted and quenched between the faces by the learned potential PET-MAD, with every mass set to 25 u, under restraints that keep the channel whole, its back bonds free of anions, the anions apart and the film unpolarised. Then r²SCAN relaxed it for up to about eight steps at one k-point, with the channel's inner planes held, and lined up the two sides by the potentials at their atoms. The insulator's edges are medians over 6 cells of the glass alone, which PET-MAD quenched and r²SCAN relaxed. They are from PBE0 with 1/ε∞ of exact exchange, in one snapshot of PET-MAD's zero-point and 300 K vibrations. The channel's edges are HSE06's at r²SCAN's lattice, with the valence edge raised as spin–orbit coupling raises r²SCAN's. The code is our DFT code, but for the channel's lattice and spin–orbit shift and the glass's ε∞, which are VASP's.", "check_against_measurements": {"summary": "This method failed its check, against internal photoemission from one group on 12 channels and photoemission from seven groups on silicon. Between channels, a change in the insulator's conduction edge over the channel's valence edge was 0.68 eV off (root mean square), where 0.5 was allowed and predicting no change gives 0.70. A change of insulator was 0.69 eV off for electrons, against 0.64, and 0.87 for holes, against 0.92. Without silica, both were about twice as far off as predicting no change. Against internal photoemission, the conduction edges of insulators other than silica lay 0.5 eV too low on silicon, on average, and 0.5 eV too high on germanium. Barriers for holes were 0.7 eV too high on average, and Al₂O₃'s and HfO₂'s on silicon 0.9 to 2.3 eV too high. Nine of the alloy channels weren't compared, SiGe among them. The channel's gap, which the barrier for electrons subtracts, is unchecked, as are the density, the permittivity and the bonds.", "properties": {}}, "caveats": ["The potential feels no long-range field, and it sets where the ions near the interface end up, and so the interface's dipole. Melting eight pairs again in r²SCAN moved their mean barriers by up to 0.7 eV, and the standard errors leave that out.", "A stack has a gap if r²SCAN gives it over 0.3 eV at its one k-point. The others are averaged in, and the mean is unsound if they are the majority.", "By our own rule, a cell is partly crystallised if its cations' strongest Bragg peak is over half a perfect crystal's. Glassy ones have 0.15 to 0.4 of it, and some lie between.", "The hybrid's gaps of these glasses can miss those of real films by about 2 eV either way. Silica's is 9.9 eV against a measured 8.9 (Afanas'ev and Stesmans, 2000)."], "this_stack": {"electron_barrier_ev": 0.244, "hole_barrier_ev": 3.907, "r2scan_gap_at_one_k_point_ev": 0.357}, "mean_of_all_stacks": {"electron_barrier_ev": null, "hole_barrier_ev": null, "percent_with_a_gap": 20.0}, "partly_crystallised": false, "strongest_bragg_peak_of_the_cations": 0.241, "mean_atom_of_the_channel_faces": {"bonds_to_insulator_anions": 2.0, "bonds_to_insulator_cations": 0.0, "bonds_along_the_face": 0.0, "share_with_under_four_bonds": 0.0}, "largest_force_left_ev_angstrom": 0.033, "quench_ps": 14.1, "structure_from_learned_potential": {"lattice_angstrom": [[10.88, 0.0, 0.0], [0.0, 10.88, 0.0], [0.0, 0.0, 36.459]], "sites_fractional": [["Si", 0.9718, 0.9773, 0.37], ["Si", 0.2735, 0.2809, 0.3743], ["Si", 0.9674, 0.4735, 0.3727], ["Si", 0.2734, 0.7714, 0.3712], ["Si", 0.4691, 0.986, 0.3705], ["Si", 0.7764, 0.2521, 0.3744], ["Si", 0.4785, 0.4919, 0.3793], ["Si", 0.7687, 0.7703, 0.3678], ["Si", 0.1241, 0.3787, 0.3373], ["Si", 0.3684, 0.1325, 0.3354], ["Si", 0.1238, 0.8734, 0.3359], ["Si", 0.3788, 0.6242, 0.3362], ["Si", 0.6242, 0.374, 0.3421], ["Si", 0.8774, 0.1247, 0.3327], ["Si", 0.6209, 0.8811, 0.3349], ["Si", 0.8742, 0.622, 0.334], ["Si", 0.0053, 0.2519, 0.2982], ["Si", 0.2465, 0.0022, 0.2986], ["Si", 0.0019, 0.7473, 0.298], ["Si", 0.2494, 0.5022, 0.2991], ["Si", 0.5035, 0.2532, 0.3001], ["Si", 0.7477, 0.0014, 0.2974], ["Si", 0.5011, 0.7497, 0.2984], ["Si", 0.7438, 0.4958, 0.2997], ["Si", 0.125, 0.125, 0.2611], ["Si", 0.375, 0.375, 0.2611], ["Si", 0.125, 0.625, 0.2611], ["Si", 0.375, 0.875, 0.2611], ["Si", 0.625, 0.125, 0.2611], ["Si", 0.875, 0.375, 0.2611], ["Si", 0.625, 0.625, 0.2611], ["Si", 0.875, 0.875, 0.2611], ["Si", 0.0, 0.0, 0.2238], ["Si", 0.25, 0.25, 0.2238], ["Si", 0.0, 0.5, 0.2238], ["Si", 0.25, 0.75, 0.2238], ["Si", 0.5, 0.0, 0.2238], ["Si", 0.75, 0.25, 0.2238], ["Si", 0.5, 0.5, 0.2238], ["Si", 0.75, 0.75, 0.2238], ["Si", 0.125, 0.375, 0.1865], ["Si", 0.375, 0.125, 0.1865], ["Si", 0.125, 0.875, 0.1865], ["Si", 0.375, 0.625, 0.1865], ["Si", 0.625, 0.375, 0.1865], ["Si", 0.875, 0.125, 0.1865], ["Si", 0.625, 0.875, 0.1865], ["Si", 0.875, 0.625, 0.1865], ["Si", 0.0, 0.25, 0.1492], ["Si", 0.25, 0.0, 0.1492], ["Si", 0.0, 0.75, 0.1492], ["Si", 0.25, 0.5, 0.1492], ["Si", 0.5, 0.25, 0.1492], ["Si", 0.75, 0.0, 0.1492], ["Si", 0.5, 0.75, 0.1492], ["Si", 0.75, 0.5, 0.1492], ["Si", 0.125, 0.125, 0.1119], ["Si", 0.375, 0.375, 0.1119], ["Si", 0.125, 0.625, 0.1119], ["Si", 0.375, 0.875, 0.1119], ["Si", 0.625, 0.125, 0.1119], ["Si", 0.875, 0.375, 0.1119], ["Si", 0.625, 0.625, 0.1119], ["Si", 0.875, 0.875, 0.1119], ["Si", 0.9969, 0.9984, 0.0747], ["Si", 0.2498, 0.2554, 0.073], ["Si", 0.9984, 0.4997, 0.0747], ["Si", 0.2497, 0.7524, 0.0732], ["Si", 0.4914, 0.0078, 0.0735], ["Si", 0.7492, 0.2538, 0.0742], ["Si", 0.4963, 0.501, 0.0734], ["Si", 0.7476, 0.7566, 0.0748], ["Si", 0.1219, 0.3795, 0.0356], ["Si", 0.3755, 0.1387, 0.0326], ["Si", 0.1203, 0.8777, 0.036], ["Si", 0.371, 0.6249, 0.0346], ["Si", 0.6279, 0.3819, 0.036], ["Si", 0.8716, 0.1229, 0.038], ["Si", 0.6175, 0.8812, 0.0381], ["Si", 0.8776, 0.6321, 0.0393], ["Si", 0.0123, 0.2294, 0.0014], ["Si", 0.2197, 0.0293, 0.0004], ["Si", 0.0158, 0.7292, 0.9986], ["Si", 0.225, 0.5225, 0.9961], ["Si", 0.5314, 0.2454, 0.9942], ["Si", 0.722, 0.0237, 0.001], ["Si", 0.5184, 0.7365, 0.0002], ["Si", 0.7329, 0.5364, 0.002], ["Nb", 0.2181, 0.4179, 0.9084], ["Nb", 0.2149, 0.2487, 0.6108], ["O", 0.6188, 0.5272, 0.8665], ["O", 0.4792, 0.7132, 0.4849], ["O", 0.4674, 0.5196, 0.5447], ["O", 0.4982, 0.7905, 0.5674], ["O", 0.4096, 0.888, 0.7319], ["O", 0.6926, 0.5457, 0.6733], ["O", 0.8255, 0.205, 0.8355], ["O", 0.9881, 0.7013, 0.5409], ["Nb", 0.0585, 0.8353, 0.7542], ["Nb", 0.8911, 0.3968, 0.9286], ["O", 0.0525, 0.4289, 0.5313], ["O", 0.935, 0.2841, 0.9675], ["O", 0.7265, 0.2015, 0.6304], ["O", 0.9534, 0.7827, 0.8847], ["Nb", 0.9432, 0.616, 0.8529], ["O", 0.9407, 0.276, 0.8929], ["O", 0.0373, 0.1978, 0.4835], ["O", 0.0795, 0.1963, 0.812], ["O", 0.879, 0.4319, 0.6221], ["Nb", 0.8735, 0.2695, 0.6119], ["O", 0.4671, 0.7983, 0.9616], ["O", 0.2002, 0.0526, 0.8784], ["O", 0.3026, 0.377, 0.5885], ["O", 0.532, 0.2583, 0.579], ["O", 0.1502, 0.2002, 0.5601], ["Nb", 0.04, 0.7041, 0.683], ["O", 0.1896, 0.6374, 0.6647], ["O", 0.326, 0.1367, 0.8284], ["O", 0.0167, 0.5354, 0.4104], ["Nb", 0.4327, 0.682, 0.5326], ["O", 0.3783, 0.6681, 0.814], ["O", 0.6212, 0.1127, 0.4795], ["O", 0.1108, 0.6526, 0.8415], ["O", 0.9433, 0.4563, 0.8261], ["O", 0.1369, 0.3666, 0.8633], ["Nb", 0.2761, 0.7083, 0.8526], ["O", 0.4264, 0.0159, 0.9069], ["O", 0.2846, 0.5559, 0.8852], ["O", 0.4088, 0.6191, 0.7323], ["Nb", 0.763, 0.5818, 0.6335], ["O", 0.7092, 0.6943, 0.4006], ["O", 0.2706, 0.9591, 0.9639], ["O", 0.8757, 0.3611, 0.3853], ["O", 0.6896, 0.7332, 0.6152], ["O", 0.0201, 0.0403, 0.4082], ["O", 0.0171, 0.9791, 0.8414], ["O", 0.2151, 0.2239, 0.4123], ["Nb", 0.6512, 0.0409, 0.4391], ["O", 0.132, 0.9832, 0.7729], ["O", 0.6564, 0.4875, 0.5967], ["O", 0.1434, 0.57, 0.5908], ["Nb", 0.0892, 0.6612, 0.4401], ["O", 0.0626, 0.452, 0.9281], ["O", 0.0107, 0.6532, 0.7282], ["O", 0.4275, 0.7597, 0.8866], ["O", 0.5289, 0.5639, 0.9276], ["O", 0.6253, 0.1295, 0.9876], ["Nb", 0.4699, 0.9347, 0.6859], ["Nb", 0.5659, 0.4052, 0.9107], ["O", 0.8762, 0.539, 0.8932], ["O", 0.2214, 0.7144, 0.4093], ["Nb", 0.5894, 0.6745, 0.8874], ["O", 0.6122, 0.8667, 0.6723], ["O", 0.7146, 0.6091, 0.4732], ["O", 0.1176, 0.1312, 0.9876], ["Nb", 0.1115, 0.6067, 0.538], ["O", 0.6305, 0.6412, 0.9917], ["O", 0.3402, 0.1485, 0.6208], ["O", 0.9006, 0.8341, 0.7731], ["O", 0.99, 0.7811, 0.4467], ["O", 0.5125, 0.3128, 0.9549], ["O", 0.5623, 0.1283, 0.8597], ["O", 0.5047, 0.3409, 0.6418], ["O", 0.2206, 0.0083, 0.4597], ["O", 0.8641, 0.8794, 0.3811], ["O", 0.4082, 0.5629, 0.6187], ["Nb", 0.3823, 0.1606, 0.8766], ["Nb", 0.7215, 0.0798, 0.85], ["O", 0.7991, 0.4916, 0.9649], ["O", 0.7227, 0.3431, 0.9109], ["Nb", 0.5563, 0.8443, 0.6152], ["Nb", 0.5435, 0.1842, 0.6285], ["Nb", 0.3938, 0.7361, 0.7626], ["O", 0.4014, 0.8633, 0.6432], ["O", 0.1404, 0.593, 0.4846], ["Nb", 0.7215, 0.8051, 0.8012], ["O", 0.7179, 0.7444, 0.9162], ["O", 0.9137, 0.6689, 0.6505], ["Nb", 0.0816, 0.9224, 0.8867], ["O", 0.8291, 0.6734, 0.8202], ["O", 0.718, 0.9792, 0.8074], ["O", 0.9888, 0.9808, 0.9239], ["O", 0.1246, 0.6324, 0.9869], ["O", 0.3743, 0.3838, 0.387], ["O", 0.027, 0.2084, 0.6239], ["O", 0.458, 0.3283, 0.8779], ["Nb", 0.361, 0.8756, 0.9272], ["O", 0.7746, 0.981, 0.8882], ["O", 0.5094, 0.0536, 0.4085], ["O", 0.4994, 0.102, 0.6751], ["Nb", 0.8436, 0.8613, 0.9263], ["Nb", 0.1233, 0.1166, 0.4429], ["O", 0.2807, 0.2498, 0.9106], ["Nb", 0.246, 0.524, 0.6286], ["Nb", 0.6136, 0.6862, 0.4462], ["O", 0.8837, 0.2441, 0.5595], ["Nb", 0.1662, 0.0499, 0.8204], ["O", 0.5917, 0.7654, 0.7721], ["O", 0.6528, 0.8698, 0.4477], ["O", 0.5138, 0.5624, 0.4169], ["O", 0.2115, 0.8071, 0.9062], ["O", 0.2788, 0.4618, 0.9593], ["O", 0.5881, 0.0035, 0.6063], ["Nb", 0.0291, 0.2649, 0.5315], ["O", 0.0568, 0.8674, 0.7019], ["O", 0.2659, 0.7044, 0.5371], ["O", 0.7685, 0.9541, 0.9643], ["O", 0.3746, 0.876, 0.3822], ["Nb", 0.9866, 0.3034, 0.844], ["O", 0.6369, 0.78, 0.8455], ["O", 0.7475, 0.1604, 0.4089], ["O", 0.9403, 0.7724, 0.9625], ["Nb", 0.5015, 0.4256, 0.5908], ["O", 0.2362, 0.8673, 0.8356], ["O", 0.2105, 0.7535, 0.7627], ["O", 0.197, 0.3711, 0.6495]]}, "structure_after_r2scan": {"lattice_angstrom": [[10.88, 0.0, 0.0], [0.0, 10.88, 0.0], [0.0, 0.0, 36.459]], "sites_fractional": [["Si", 0.9723, 0.9747, 0.3695], ["Si", 0.2762, 0.2789, 0.3734], ["Si", 0.9668, 0.4711, 0.3729], ["Si", 0.2746, 0.7679, 0.3706], ["Si", 0.4675, 0.9835, 0.3705], ["Si", 0.7757, 0.2509, 0.3741], ["Si", 0.48, 0.4881, 0.3771], ["Si", 0.7735, 0.7659, 0.3681], ["Si", 0.1239, 0.3769, 0.3378], ["Si", 0.3695, 0.1302, 0.3348], ["Si", 0.1245, 0.8712, 0.3361], ["Si", 0.3789, 0.6219, 0.3355], ["Si", 0.625, 0.3712, 0.3415], ["Si", 0.8776, 0.1234, 0.3329], ["Si", 0.6219, 0.8777, 0.3365], ["Si", 0.8757, 0.6193, 0.3336], ["Si", 0.0047, 0.251, 0.2981], ["Si", 0.246, 0.0008, 0.2983], ["Si", 0.0018, 0.7466, 0.2978], ["Si", 0.2481, 0.5007, 0.2988], ["Si", 0.5035, 0.2522, 0.2995], ["Si", 0.7469, 0.9995, 0.2978], ["Si", 0.5013, 0.7497, 0.2984], ["Si", 0.7438, 0.4947, 0.2992], ["Si", 0.125, 0.125, 0.2611], ["Si", 0.375, 0.375, 0.2611], ["Si", 0.125, 0.625, 0.2611], ["Si", 0.375, 0.875, 0.2611], ["Si", 0.625, 0.125, 0.2611], ["Si", 0.875, 0.375, 0.2611], ["Si", 0.625, 0.625, 0.2611], ["Si", 0.875, 0.875, 0.2611], ["Si", 0.0, 0.0, 0.2238], ["Si", 0.25, 0.25, 0.2238], ["Si", 0.0, 0.5, 0.2238], ["Si", 0.25, 0.75, 0.2238], ["Si", 0.5, 0.0, 0.2238], ["Si", 0.75, 0.25, 0.2238], ["Si", 0.5, 0.5, 0.2238], ["Si", 0.75, 0.75, 0.2238], ["Si", 0.125, 0.375, 0.1865], ["Si", 0.375, 0.125, 0.1865], ["Si", 0.125, 0.875, 0.1865], ["Si", 0.375, 0.625, 0.1865], ["Si", 0.625, 0.375, 0.1865], ["Si", 0.875, 0.125, 0.1865], ["Si", 0.625, 0.875, 0.1865], ["Si", 0.875, 0.625, 0.1865], ["Si", 0.0, 0.25, 0.1492], ["Si", 0.25, 0.0, 0.1492], ["Si", 0.0, 0.75, 0.1492], ["Si", 0.25, 0.5, 0.1492], ["Si", 0.5, 0.25, 0.1492], ["Si", 0.75, 0.0, 0.1492], ["Si", 0.5, 0.75, 0.1492], ["Si", 0.75, 0.5, 0.1492], ["Si", 0.125, 0.125, 0.1119], ["Si", 0.375, 0.375, 0.1119], ["Si", 0.125, 0.625, 0.1119], ["Si", 0.375, 0.875, 0.1119], ["Si", 0.625, 0.125, 0.1119], ["Si", 0.875, 0.375, 0.1119], ["Si", 0.625, 0.625, 0.1119], ["Si", 0.875, 0.875, 0.1119], ["Si", 0.9996, 0.9954, 0.0753], ["Si", 0.2515, 0.253, 0.0737], ["Si", 0.0009, 0.4974, 0.0754], ["Si", 0.2523, 0.7491, 0.0736], ["Si", 0.4948, 0.0049, 0.0741], ["Si", 0.7512, 0.2512, 0.0746], ["Si", 0.4993, 0.4982, 0.0737], ["Si", 0.7503, 0.754, 0.0752], ["Si", 0.1227, 0.3753, 0.0365], ["Si", 0.3785, 0.1349, 0.0342], ["Si", 0.1235, 0.8739, 0.0367], ["Si", 0.3733, 0.6203, 0.035], ["Si", 0.6307, 0.3782, 0.0362], ["Si", 0.8736, 0.1188, 0.039], ["Si", 0.6213, 0.8784, 0.0386], ["Si", 0.8814, 0.6296, 0.0401], ["Si", 0.0164, 0.2224, 0.0034], ["Si", 0.2246, 0.0261, 0.0027], ["Si", 0.0217, 0.7241, 0.0001], ["Si", 0.2265, 0.5155, 0.9979], ["Si", 0.533, 0.2368, 0.997], ["Si", 0.7268, 0.0197, 0.002], ["Si", 0.5241, 0.7306, 0.0023], ["Si", 0.7393, 0.5319, 0.0034], ["Nb", 0.227, 0.3996, 0.9108], ["Nb", 0.2537, 0.2226, 0.6103], ["O", 0.6237, 0.5183, 0.8738], ["O", 0.4737, 0.6958, 0.4818], ["O", 0.5067, 0.4905, 0.5414], ["O", 0.5335, 0.7672, 0.5612], ["O", 0.4402, 0.8231, 0.7225], ["O", 0.7351, 0.5462, 0.668], ["O", 0.8372, 0.1838, 0.8334], ["O", 0.0133, 0.6771, 0.549], ["Nb", 0.1135, 0.8299, 0.7472], ["Nb", 0.8975, 0.3877, 0.9313], ["O", 0.078, 0.4052, 0.5318], ["O", 0.9378, 0.2728, 0.9684], ["O", 0.7639, 0.1757, 0.6333], ["O", 0.9609, 0.7725, 0.8843], ["Nb", 0.952, 0.6098, 0.8553], ["O", 0.9345, 0.2742, 0.8917], ["O", 0.0615, 0.1739, 0.4853], ["O", 0.0873, 0.1861, 0.8109], ["O", 0.9168, 0.4076, 0.6218], ["Nb", 0.9105, 0.2436, 0.6142], ["O", 0.4759, 0.7875, 0.9621], ["O", 0.2119, 0.038, 0.8773], ["O", 0.3448, 0.3455, 0.5872], ["O", 0.5723, 0.23, 0.5788], ["O", 0.1802, 0.1787, 0.5606], ["Nb", 0.0874, 0.6957, 0.6752], ["O", 0.238, 0.6202, 0.6602], ["O", 0.3381, 0.1248, 0.8279], ["O", 0.0158, 0.5324, 0.4111], ["Nb", 0.4595, 0.6537, 0.5293], ["O", 0.3885, 0.6422, 0.8156], ["O", 0.6199, 0.1037, 0.479], ["O", 0.1223, 0.6222, 0.8484], ["O", 0.9446, 0.4483, 0.8273], ["O", 0.1398, 0.3496, 0.8649], ["Nb", 0.2916, 0.6841, 0.8542], ["O", 0.4359, 0.0003, 0.9068], ["O", 0.3057, 0.5269, 0.8872], ["O", 0.4231, 0.555, 0.737], ["Nb", 0.809, 0.5667, 0.6277], ["O", 0.732, 0.6839, 0.4026], ["O", 0.2818, 0.9573, 0.9661], ["O", 0.8737, 0.3602, 0.3861], ["O", 0.7349, 0.7118, 0.6059], ["O", 0.0205, 0.0375, 0.408], ["O", 0.0334, 0.9621, 0.8381], ["O", 0.2204, 0.2197, 0.4116], ["Nb", 0.6456, 0.0384, 0.4373], ["O", 0.1829, 0.9765, 0.7712], ["O", 0.6962, 0.4603, 0.5945], ["O", 0.178, 0.5295, 0.5903], ["Nb", 0.0943, 0.656, 0.4397], ["O", 0.0677, 0.4354, 0.9292], ["O", 0.058, 0.6414, 0.7194], ["O", 0.429, 0.7403, 0.8906], ["O", 0.5319, 0.5463, 0.9351], ["O", 0.629, 0.124, 0.9883], ["Nb", 0.5052, 0.8913, 0.6796], ["Nb", 0.5708, 0.3861, 0.9139], ["O", 0.8835, 0.5329, 0.8945], ["O", 0.225, 0.7066, 0.4087], ["Nb", 0.5881, 0.6577, 0.8989], ["O", 0.6495, 0.8275, 0.6656], ["O", 0.7088, 0.6107, 0.4759], ["O", 0.1224, 0.1263, 0.9885], ["Nb", 0.1331, 0.5832, 0.5382], ["O", 0.6389, 0.6392, 0.9935], ["O", 0.3772, 0.1214, 0.6207], ["O", 0.972, 0.8202, 0.7681], ["O", 0.999, 0.7787, 0.4469], ["O", 0.5083, 0.2998, 0.9568], ["O", 0.5727, 0.1027, 0.8567], ["O", 0.5434, 0.3145, 0.6411], ["O", 0.2358, 0.9906, 0.4536], ["O", 0.8654, 0.8774, 0.3817], ["O", 0.4516, 0.5345, 0.6151], ["Nb", 0.3966, 0.1423, 0.8757], ["Nb", 0.7334, 0.0597, 0.8475], ["O", 0.8082, 0.4901, 0.9659], ["O", 0.7253, 0.327, 0.9166], ["Nb", 0.5996, 0.8206, 0.6078], ["Nb", 0.5827, 0.16, 0.6286], ["Nb", 0.4163, 0.6884, 0.7608], ["O", 0.4404, 0.835, 0.6349], ["O", 0.1454, 0.5903, 0.4855], ["Nb", 0.7059, 0.7754, 0.8091], ["O", 0.7244, 0.7413, 0.9192], ["O", 0.9593, 0.6553, 0.6433], ["Nb", 0.095, 0.9072, 0.8847], ["O", 0.842, 0.6745, 0.8197], ["O", 0.7307, 0.9475, 0.8069], ["O", 0.0023, 0.9708, 0.9217], ["O", 0.1277, 0.6256, 0.9872], ["O", 0.3755, 0.3824, 0.3871], ["O", 0.0643, 0.1856, 0.6257], ["O", 0.4818, 0.3019, 0.878], ["Nb", 0.3635, 0.867, 0.9299], ["O", 0.7867, 0.9692, 0.887], ["O", 0.5005, 0.0553, 0.4088], ["O", 0.5384, 0.0611, 0.6724], ["Nb", 0.8546, 0.8591, 0.9278], ["Nb", 0.1361, 0.1031, 0.4407], ["O", 0.2949, 0.236, 0.9098], ["Nb", 0.2883, 0.4966, 0.6265], ["Nb", 0.6196, 0.6818, 0.4436], ["O", 0.916, 0.2164, 0.5622], ["Nb", 0.1756, 0.0449, 0.8184], ["O", 0.5946, 0.7237, 0.7746], ["O", 0.645, 0.8644, 0.4446], ["O", 0.5217, 0.5594, 0.4142], ["O", 0.2151, 0.7975, 0.9105], ["O", 0.2788, 0.4496, 0.961], ["O", 0.6315, 0.9799, 0.602], ["Nb", 0.0567, 0.2407, 0.5323], ["O", 0.1101, 0.8578, 0.6932], ["O", 0.2954, 0.6669, 0.5405], ["O", 0.7783, 0.9543, 0.9644], ["O", 0.3748, 0.8725, 0.3826], ["Nb", 0.9916, 0.2963, 0.8441], ["O", 0.6232, 0.7614, 0.8509], ["O", 0.7418, 0.1614, 0.4088], ["O", 0.9476, 0.7687, 0.9633], ["Nb", 0.5423, 0.4008, 0.5867], ["O", 0.2418, 0.8383, 0.8398], ["O", 0.2423, 0.7264, 0.7628], ["O", 0.2394, 0.3466, 0.6488]]}, "definitions": "The barrier for holes is the channel's valence edge less the insulator's, and that for electrons is the insulator's conduction edge less the channel's. By our own rule, the glass's valence edge passes over one filled level for every 20 anions, which in oxides usually puts it 0.2 to 0.7 eV under the highest, and with nitrogen can put it further. Its conduction edge passes over up to as many empty levels that are spread over fewer than ten atoms.", "notes_on_the_results": {"why_null": "Most of this design's stacks have no gap, so charge can cross their interfaces and pin the line-up. The mean barriers are left null, as are those of each stack with no gap."}, "run_times": ["r²SCAN and HSE06 on the channel's crystal in our DFT code (8 atoms): 26 s on 16 vCPUs (Intel Xeon).", "melt, quench and vibrations of the glass with PET-MAD, 6 runs (98 atoms): 1,696 to 1,790 s each on 4 vCPUs (Intel Xeon).", "r²SCAN relaxation of the glass in our DFT code, 6 runs (98 atoms): 217 to 749 s each on 16 vCPUs (AMD EPYC, Intel Xeon).", "levels of the glass in our DFT code, once with HSE06 and twice with dielectric-dependent PBE0, 6 runs (98 atoms): 242 to 459 s each on 16 vCPUs (AMD EPYC).", "melt and quench of the insulator on the channel with PET-MAD, 10 runs (216 atoms): 587 to 1,181 s each on 16 vCPUs (AMD EPYC, Intel Xeon).", "r²SCAN relaxation of the stack in our DFT code, 10 runs (216 atoms): 174 to 783 s each on 16 vCPUs (AMD EPYC, Intel Xeon)."]}